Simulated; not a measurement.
{"formula": "CaTi4O9", "space_group": "P4/n", "property": "band gap", "method": {"name": "HSE06, without phonons or spin–orbit coupling, but for the values that name the coupling", "program": "dft"}, "caution": "The crystal's structure or ground state is in some doubt; see the notes after the results.", "values": {"band_gap_eV": 4.36, "gap_type": "indirect, but nearly direct", "valence_top_at": "Z", "conduction_bottom_at": "Γ", "least_direct_gap_eV": 4.37, "least_direct_gap_at": "Γ", "band_gap_with_spin_orbit_eV": 4.35}, "structure": {"origin_choice": 2, "cell": {"a": 8.44, "c": 4.784}, "sites": [["Ca", "2c", 0.25, 0.25, 0.3318], ["Ti", "8g", 0.0384, 0.657, 0.1445], ["O", "2a", 0.25, 0.75, 0], ["O", "8g", -0.0028, 0.3235, 0.515], ["O", "8g", 0.0434, 0.1452, 0.0067]], "relaxed_in": "r²SCAN", "starting_structure": "a calculated one from the Materials Project"}, "ground_state": {"method": "r²SCAN", "program": "dft", "energy_above_hull_meV_per_atom": 114, "band_gap_eV": 3.03, "magnetic_order": "none"}, "notes_on_the_results": {"notes": ["The gap with spin–orbit coupling is HSE06's, less the 0.01 eV that the coupling takes from the gap in r²SCAN on this structure.", "The remaining notes are on the crystal's structure and ground state.", "Another structure of this formula, one built by analogy in space group Pmmn, lies 83 meV per atom below the crystal."], "on_the_method": {"known_error": "In our tests on 35 oxides of early transition metals to which it gave over 4 eV, HSE06's gap was always wider than the measured one, mostly an edge of absorption, by 1.0 eV on average."}}, "run_times": {"this_property": ["HSE06 single point (28 atoms, 16 k-points): 20 s on 16 vCPUs (AMD EPYC).", "r²SCAN+SOC single point with band energies (28 atoms, 24 k-points, with a search for the band edges over many further k-points): 19 s on 16 vCPUs (AMD EPYC).", "Together these used 10 vCPU-minutes.", "Of these, the runs added for a study of the band edges with spin–orbit coupling (methods run: r²SCAN+SOC) used 5.1 vCPU-minutes.", "A calculation may also rest on runs that weren't added for it."]}}